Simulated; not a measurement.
{"formula": "Ni8SiB2", "space_group": "C2/m", "property": "Bader charges", "method": {"name": "r²SCAN, with Bader's analysis of the density", "program": "our DFT code", "known_error": "In our tests on over 100 crystals, our DFT code's and VASP's mean charges of an element differed by 0.01 e in the median, and by about 0.3 e at most, in perchlorates, where our DFT code's match a calculation with all the electrons."}, "notes": ["Sites are numbered by element in the order of the structure's list, and are given only where an element's atoms differ by 0.05 e or more.", "A Bader charge is not an oxidation state: in a salt it's usually smaller, and in an alloy it also counts how the atoms share the space.", "Our own script averages the atoms' charges, and gives any maximum of the density on a bond between two like atoms of a non-metal or metalloid to those atoms.", "Electrons between the atoms, as in an electride, count as an atom's unless the density has a maximum there."], "structure": {"cell": {"a": 6.241, "b": 9.211, "c": 3.868, "beta": 105.75}, "sites": [["Ni", "4g", 0, 0.2453, 0], ["Ni", "4i", 0.3862, 0, 0.1944], ["Ni", "8j", 0.1998, 0.1292, 0.5867], ["Si", "2a", 0, 0, 0], ["B", "4h", 0, 0.3164, 0.5]], "relaxed_in": "r²SCAN", "starting_structure": "a calculated one from the Alexandria database"}, "values": {"mean_charges_e": {"Ni": 0.0, "Si": 0.49, "B": -0.24}, "charges_of_unlike_sites_e": {"Ni1": -0.03, "Ni2": -0.02, "Ni3": 0.03}, "mean_basin_volumes_Å3": {"Ni": 10.2, "Si": 10.9, "B": 7.1}}, "ground_state": {"method": "r²SCAN", "program": "our DFT code", "energy_above_hull_meV_per_atom": 57, "magnetic_order": "none"}, "run_times": {"this_property": ["Our DFT code, r²SCAN single point with Bader charges (11 atoms, 896 k-points): 23 s on 16 vCPUs (AMD EPYC)."]}}